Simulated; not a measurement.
{"formula": "LaPt4In", "space_group": "F-43m", "property": "optical response and colour of a metal", "method": {"name": "r²SCAN", "program": "dft", "known_error": "In our tests on 21 metals, its reflectance near 633 nm missed the measured one by 4 percentage points in the median, but by 19 to 28 in copper, TiN and AuAl₂, and in an earlier test by 38 in VN."}, "notes": ["The spectrum is that of independent particles, without local fields or spin–orbit coupling. The free electrons' damping isn't calculated, but taken as 0.1 eV. The transitions between bands are smeared by 0.1 eV, and their lifetimes, which would smooth peaks and dips, are left out.", "A reflectance is a flat surface's at normal incidence, and the colour is that of its mirror reflection in daylight. They and ε are means over polarisations. The film is free-standing and has that mean ε, and the sunlight is AM1.5G. The sphere is far smaller than the wavelength, and a value for a range is a mean over photon energy.", "r²SCAN misplaces the f levels of La, so the transitions from or to them are unreliable.", "The lowest plasmon is taken as the first energy at which ε₁ rises through zero with an ε₂ under 2, or under 5 if that zero is sharp. The strongest peak of energy loss can lie far higher. Over 8 eV ε₁ often grazes zero, so the plasmon can be many eV wide, and another zero could have counted. Its energy hasn't been tested against measurement."], "values": {"unscreened_plasma_energy_of_free_electrons_eV": 3.19, "lowest_plasmon_eV": 12.43, "interband_onset_eV": null, "reflectance_percent": {"450 nm": 55, "550 nm": 58, "633 nm": 55, "650 nm": 54}, "permittivity_at_633_nm": {"ε1": 9.3, "ε2": 28}, "interband_ε2": {"0.5 eV": 46, "0.75 eV": 56, "1 eV": 23, "1.25 eV": 35, "1.5 eV": 24, "2 eV": 29, "3 eV": 15, "5 eV": 10}, "colour_CIELAB": {"L*": 81, "a*": -4, "b*": 2, "C*": 5}, "sunlight_absorbed_by_an_opaque_piece_percent": 43, "daylight_through_a_10_nm_film_percent": 15, "absorption_of_a_small_sphere_in_water_um2_per_um3": {"400 to 700 nm": 12, "700 to 1350 nm": 4.4}, "mean_interband_ε2_from_800_to_2500_nm": 37}, "structure": {"cell": {"a": 7.698}, "sites": [["La", "4a", 0, 0, 0], ["Pt", "16e", 0.6242, 0.6242, 0.6242], ["In", "4c", 0.25, 0.25, 0.25]], "relaxed_in": "r²SCAN", "starting_structure": "a calculated one from the Materials Project"}, "ground_state": {"method": "r²SCAN", "program": "dft", "energy_above_hull_meV_per_atom": 0, "magnetic_order": "none"}, "notes_on_the_results": {"notes": ["The mean ε₁ first rises through zero at 0.39 eV, but with an ε₂ of 58 that is too damped to count as a plasmon. The lowest zero that is sharp, or has little loss, is the plasmon at 12.43 eV.", "Up to 8 eV, the mean ε₂ of the transitions between bands has local peaks of 56 at 0.7 eV and 37 at 1.3 eV. It is already over 1 at 0.3 eV, the lowest energy that is looked at, so no onset is given. A clear window, in which it stays under 1 just above the plasmon, is looked for only where the plasmon lies under 5 eV.", "The absorption of a small sphere of it in water has no strong, clear peak between 0.5 and 5 eV, but rises to 49 μm² per μm³ by 5 eV. The sphere's plasmon needs ε₁ near −3.5 and a small ε₂."]}, "run_times": {"this_property": ["r²SCAN single point with independent-particle optics (6 atoms, 8×8×8 k-mesh, 66 empty bands): 4.2 min on 4 vCPUs (AMD EPYC)."]}}